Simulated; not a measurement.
{"formula": "BaNd2Ti3O10", "space_group": "Cmcm", "property": "relaxed structure and formation energy", "method": {"name": "r²SCAN", "program": "our DFT code", "known_error": "On compounds of trivalent lanthanides with 4f in the core in our tests, it missed measured volumes by 1.5% and five formation enthalpies by 0.1 eV per atom on average. Its competing phases and elements may have used any of our builds. Put on one zero, their energies agreed within 0.13 meV per atom in nine of ten, but about one magnetic run in fifty ended in another state."}, "notes": ["A learned potential took the relaxation's first steps, and DFT finished it. No distortion of lower symmetry was looked for, except any that an order of spins or orbitals brings, so the crystal may be unstable against one.", "The hull is built from a list of measured and predicted phases of these elements, in the same method. Most of those were relaxed by a learned potential and then loosely by DFT, which in a few left the potential's cell as it was.", "A label such as Nd1 counts that element's sites, in the structure's order.", "The formation energy is relative to bcc Ba, double hcp Nd, ω-Ti (lower in r²SCAN than its usual form) and O₂ molecules.", "A real form can lie above another if it is made at high pressure or temperature. DFT can also misrank two forms, as r²SCAN puts rutile above anatase, and hcp Co above bcc.", "Nd is calculated as trivalent, with its 4f electrons held in the core, so their moment and levels are left out. Its PAW file is pslibrary's, regenerated with an added f projector that was set by agreement with VASP.", "Holding 4f in the core leaves false steps in formation energy from one lanthanide to the next. In our tests against measurement, and relative to La₂O₃, the sesquioxides in plain r²SCAN are bound too weakly by 0.4 eV for each Pr, 0.25 for Nd and 0.1 for Sm, and too strongly by up to 0.1 for Tb to Er and 0.2 for Tm. Gd's and Lu's, with 4f in the valence, are 0.15 and 0.2 too weak on that scale. The steps are smaller in alloys. The energy above the hull mostly cancels these steps. A frozen 4f shell overstates the lanthanides' contraction. In our r²SCAN tests against measured cells, insulators' volumes were typically 2% too large with Pr or Nd and 1 to 2% too small with Dy to Tm, against 0.5% too large with Y, La or Lu.", "The gap in r²SCAN is usually too narrow, but the 4f levels that are left out, above all Pr's and Tb's, can really lie inside a wide gap, and make the real one narrower still."], "values": {"formation_energy_eV_per_atom": -3.529, "energy_above_hull_meV_per_atom": 9, "band_gap_eV": 2.43, "gap_is_direct": false, "least_direct_gap_eV": 2.57, "density_g_per_cm3": 5.78, "volume_Å3_per_atom": 13.11, "magnetic_order_without_4f_moments": "none", "dimensions_of_bonding": 3, "is_polar": false, "nearest_neighbours_Å": {"Ti–O": 1.75, "Nd–O": 2.41, "Ba–O": 2.66}, "neighbours": {"Ba": "7 O (2 at 2.66, 4 at 2.68 and 1 at 3.13 Å) [2 more O at 3.64 Å]", "Nd1": "12 O at 2.41 to 3.02 Å [distorted NdO₁₂ cuboctahedron]", "Nd2": "10 O at 2.44 to 2.96 Å [2 more O at 3.35 Å]", "Ti1": "6 O (2 at 1.92, 2 at 1.95 and 2 at 1.96 Å) [TiO₆ octahedron]", "Ti2": "6 O (5 at 1.75 to 1.99 and 1 at 2.29 Å) [TiO₆ octahedron, uneven bonds, angles 78 to 102°]", "O1": "2 Ti at 1.95 Å (180° apart) and 4 Nd (2 at 2.80 and 2 at 2.96 Å)", "O2": "2 Ti at 1.95 Å (180° apart), 2 Nd at 2.70 Å and 1 Ba at 3.13 Å", "O3, O4 and O7": "2 Ti at 1.96 to 1.99 Å (141 to 155° apart) and 2 Nd at 2.41 to 2.51 Å", "O5": "2 Ti at 1.92 and 2.29 Å and 4 Nd (2 at 2.50 and 2 at 3.02 Å)", "O6": "1 Ti at 1.75 Å and 3 Ba (1 at 2.66 and 2 at 2.68 Å)"}, "shortest_distances_of_other_pairs_Å": {"Nd–Ti": 3.33, "Ba–Ti": 3.69, "Ti–Ti": 3.74, "Nd–Nd": 3.82, "Ba–Ba": 3.9}, "lowest_mixture_of_other_formulas": [{"formula": "Nd2Ti2O7", "space_group": "P2_1", "share_of_atoms": 0.688, "formation_energy_eV_per_atom": -3.596, "structure_is_from": "the Materials Project"}, {"formula": "BaTiO3", "space_group": "R3m", "share_of_atoms": 0.312, "formation_energy_eV_per_atom": -3.408, "structure_is_from": "the Materials Project"}], "energy_above_that_mixture_meV_per_atom": 9}, "measured": ["Measured on BaNd2Ti3O10 (P21/m): volume 12.99 Å³/atom (diffraction)."], "structure": {"cell": {"a": 3.897, "b": 28.194, "c": 7.634}, "sites": [["Ba", "4c", 0, 0.2575, 0.25], ["Nd", "4c", 0, 0.4272, 0.25], ["Nd", "4c", 0, 0.5802, 0.25], ["Ti", "4a", 0, 0, 0], ["Ti", "8f", 0, 0.1463, 0.5052], ["O", "4b", 0, 0.5, 0], ["O", "4c", 0, 0.1464, 0.25], ["O", "4c", 0, 0.877, 0.25], ["O", "4c", 0, 0.9836, 0.25], ["O", "8f", 0, 0.0667, 0.0515], ["O", "8f", 0, 0.2074, 0.546], ["O", "8f", 0, 0.3688, 0.0076]], "relaxed_in": "r²SCAN", "before_relaxation": {"source": "a calculated one from the Materials Project", "space_group": "Cmcm", "cell": {"a": 3.928, "b": 28.491, "c": 7.694}, "sites": [["Ba", "4c", 0, 0.257, 0.25], ["Nd", "4c", 0, 0.4273, 0.25], ["Nd", "4c", 0, 0.5802, 0.25], ["Ti", "4a", 0, 0, 0], ["Ti", "8f", 0, 0.1458, 0.5051], ["O", "4b", 0, 0.5, 0], ["O", "4c", 0, 0.1468, 0.25], ["O", "4c", 0, 0.8777, 0.25], ["O", "4c", 0, 0.9824, 0.25], ["O", "8f", 0, 0.0664, 0.0555], ["O", "8f", 0, 0.2069, 0.5472], ["O", "8f", 0, 0.3696, 0.0074]]}}, "notes_on_the_results": {"notes": ["Through its 7 O, Ba shares edges with 6 Ba and 2 Ti, and corners with 2 Nd and 4 Ti. Through its 12 O, Nd1 shares faces with 4 Nd and 8 Ti, an edge with 1 Nd, and corners with 6 Nd. Through its 10 O, Nd2 shares faces with 4 Nd and 4 Ti, edges with 1 Nd and 4 Ti, and corners with 2 Ba and 6 Nd. Through its 6 O, Ti1 shares faces with 4 Nd, edges with 4 Nd, and corners with 6 Ti (Ti–O–Ti 153 to 180°). Through its 6 O, Ti2 shares faces with 4 Nd, an edge with 1 Ba, and corners with 2 Ba and 5 Ti (Ti–O–Ti 141 to 180°).", "Another structure of this formula, one from the Materials Project in space group P2_1/m, lies 9 meV per atom below the crystal. That structure has a formation energy of −3.538 eV per atom and 13.1 Å³ per atom, and is listed with 64 atoms in its primitive cell. On its own mesh of k-points, that structure's gap is 2.8 eV in r²SCAN. The Materials Project or the COD lists a sample in that space group.", "The relaxed crystal is itself among the listed phases, one from the Materials Project, and the Materials Project or the COD lists a sample in its space group.", "No moments survive from a start with parallel spins.", "The band gap is indirect, from the zone-boundary point k = (0.5, 0.5, 0) to Γ. The least direct gap lies at the zone-boundary point k = (0, 1, 0). Here k is in the reciprocal axes of the conventional cell."]}, "run_times": {"relaxation_and_ground_state": ["The learned potential PET-OMat, first guess at the structure, which DFT may not use (32 atoms): 7 s on 4 vCPUs (Intel Xeon).", "Our DFT code, r²SCAN single point, 2 runs (32 atoms): 15 s (36 k-points, spin-polarised) and 19 s (120 k-points) on 16 vCPUs (AMD EPYC).", "Our DFT code, r²SCAN relaxation (32 atoms, 36 k-points, 7 steps): 18 s on 16 vCPUs (AMD EPYC).", "Our DFT code, r²SCAN single point with band energies, 2 runs (32 atoms, 36 k-points): 11 s (bands at 20 k-points) and 16 s (bands at 51 k-points) on 16 vCPUs (AMD EPYC).", "Together these used 22 vCPU-minutes."]}}